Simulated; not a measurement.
{"formula": "Ba3Ti3O6(BO3)2", "space_group": "P-62m", "property": "vacancy", "of": {"defect": "B vacancy", "charge": 0}, "method": {"name": "r²SCAN supercell, relaxed in a fixed cell", "program": "dft", "known_error": "In 25 pure metals the vacancy's energy was 0.3 eV from the measured one on average and up to 1.1 eV off, and five vacancies other than O's in compounds with a gap were 0.2 to 1.1 eV too low; no alloy or metallic compound was checked, and of magnetic compounds only two oxides, whose O vacancies were 0.3 and 0.9 eV too high."}, "notes": ["It is in a supercell of 120 atoms that repeats every 11.6 Å.", "In the compound the chemical potential of B is at most its element's, and wherever it is lower, the vacancy costs less by as much.", "Only the neutral defect was calculated, though in a crystal with a gap a charged one may cost less.", "The remaining notes are on the crystal's structure and ground state.", "The gap in r²SCAN is typically 20 to 30% too narrow, by our tests."], "caution": "Some of these results are doubtful; see the notes after them.", "values": {"formation_energy_with_its_atom_put_in_its_element_eV": 8.39, "the_same_with_no_atom_moved_eV": 10.81, "element_as": "α-rhombohedral B (space group R-3m)", "change_of_net_moment_muB": 1.0}, "structure": {"cell": {"a": 8.8, "c": 3.814}, "sites": [["Ba", "3f", 0.4041, 0, 0], ["Ti", "3g", 0.7657, 0, 0.5], ["B", "2d", "1/3", "2/3", 0.5], ["O", "3f", 0.7363, 0, 0], ["O", "3g", 0.1855, 0, 0.5], ["O", "6k", 0.1858, 0.6813, 0.5]], "relaxed_in": "r²SCAN", "starting_structure": "a measured one from the Crystallography Open Database"}, "ground_state": {"method": "r²SCAN", "program": "dft", "energy_above_hull_meV_per_atom": 14, "magnetic_order": "none"}, "notes_on_the_results": {"notes": ["Relaxing moves the nearest atoms: 3 O by between 0.48 Å inwards and 0.23 Å outwards. That counts only the distance from the site, and the whole move is up to 1.25 Å. The distances that shorten by 0.4 Å or more, to under 3.6 Å, are 1 O–O from 2.37 to 1.33 Å, 1 Ba–O from 4.46 to 3.10 Å, 1 O–Ti from 4.16 to 3.15 Å, 1 O–O from 4.49 to 3.06 Å, 1 O–O from 3.82 to 3.11 Å, 1 B–O from 4.05 to 3.60 Å and 1 more, which may include new bonds.", "The crystal's gap in r²SCAN is 2.64 eV, and the vacancy leaves 1.0 empty states in it, about 1.2 eV above the valence band. Its filled levels lie up to about 0.2 eV above the valence band.", "Many real oxides, nitrides and halides trap a hole on one or two anions beside a cation's vacancy, and a functional without exact exchange tends to spread it. So such a vacancy's empty levels may lie much deeper in the gap, and nothing here shows that it is a shallow acceptor.", "The vacancy is set against the supercell relaxed without it, which lies 0.13 eV under the undistorted crystal. A learned potential (PET-OMat) gave DFT its first guess. It finds the crystal itself ready to distort, as DFT does, so it didn't look for other minima, and one may be lower. Two further starting structures for DFT had a new bond between two of the vacancy's anions, or one anion moved into the empty site. One of the first kind gave the lowest form. Its lead over the other forms may include the crystal's own gain. Also relaxed: the same site from its first guess, 1.53 eV higher (its largest move is O's 0.53 Å and its shortest new contact is O–O at 2.24 Å); the same site from a starting structure with an anion in the empty site, 1.55 eV higher (its largest move is O's 1.83 Å, its shortest new contact is O–O at 1.45 Å and its highest filled level lies about 2.7 eV above the valence band)."]}, "run_times": {"this_property": ["The learned potential PET-OMat, relaxations of a supercell with a vacancy (119 atoms, 1 defect position): 3.3 min on 16 vCPUs (AMD EPYC).", "r²SCAN relaxation in a fixed cell, 11 runs (4 k-points): from 32 s (119 atoms, spin-polarised, 8 steps) to 3.5 min (119 atoms, spin-polarised, 13 steps) on 16 vCPUs, summing to 18 min.", "r²SCAN single point, 16 runs: from 16 s (119 atoms, 4 k-points, spin-polarised) to 3.6 min (119 atoms, 3×3×3 k-mesh, spin-polarised) on 16 vCPUs, summing to 18 min.", "r²SCAN single point, 2 runs (20 atoms): 9 s (24 k-points) and 32 s (162 k-points) on 4 vCPUs (Intel Xeon).", "Together these used 11 vCPU-hours.", "Its runs, timed or not, include those on the perfect crystal, but not any shared ones behind its element's energy."]}}